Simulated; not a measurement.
{"formula": "BaZnP2O7", "space_group": "P-1", "property": "relaxed structure and ground state", "method": {"name": "PBEsol", "program": "dft", "in_general": "The crystal is relaxed with density functional theory in a plane-wave PAW code, using PBEsol, a GGA functional, with spin. DFT starts from a learned potential's guess (PET-MAD or PET-OMat) where that lies near the starting structure, and from the starting structure too where the guess goes far. A few collinear magnetic orders are tried wherever a moment survives, and the relaxation keeps the starting symmetry unless such an order lowers it. All this is at 0 K, for perfectly ordered crystals, without zero-point energy, spin–orbit coupling, a Hubbard U or long-range dispersion forces."}, "values": {"volume_Å3_per_atom": 13.03, "density_g_per_cm3": 4.36, "formation_energy_eV_per_atom": -2.47, "band_gap_eV": 4.55, "least_direct_gap_eV": 4.55, "magnetic_order": "none"}, "structure": {"cell": {"a": 5.295, "b": 7.383, "c": 7.553, "alpha": 102.54, "beta": 92.96, "gamma": 94.24}, "sites": [["Ba", "2i", 0.1967, 0.2781, 0.4335], ["Zn", "2i", 0.1985, 0.1126, 0.8956], ["P", "2i", 0.3019, 0.768, 0.2863], ["P", "2i", 0.2939, 0.6895, 0.8976], ["O", "2i", 0.0728, 0.8868, 0.2989], ["O", "2i", 0.1099, 0.8467, 0.9057], ["O", "2i", 0.2069, 0.5237, 0.749], ["O", "2i", 0.2713, 0.6262, 0.0887], ["O", "2i", 0.2997, 0.6503, 0.4279], ["O", "2i", 0.4295, 0.2321, 0.1071], ["O", "2i", 0.4465, 0.1116, 0.7015]], "relaxed_in": "PBEsol", "starting_structure": "a measured one from the Crystallography Open Database", "before_relaxation": {"space_group": "P-1", "cell": {"a": 5.316, "b": 7.309, "c": 7.579, "alpha": 102.68, "beta": 92.13, "gamma": 94.08}, "sites": [["Ba", "2i", 0.2067, 0.2754, 0.4304], ["Zn", "2i", 0.204, 0.1113, 0.8931], ["P", "2i", 0.2926, 0.7691, 0.2865], ["P", "2i", 0.2939, 0.6866, 0.9006], ["O", "2i", 0.0631, 0.8865, 0.2984], ["O", "2i", 0.1105, 0.8422, 0.9039], ["O", "2i", 0.219, 0.516, 0.7547], ["O", "2i", 0.2679, 0.6269, 0.0913], ["O", "2i", 0.2895, 0.652, 0.4279], ["O", "2i", 0.4336, 0.2314, 0.1021], ["O", "2i", 0.4628, 0.107, 0.7022]]}}, "measured": ["Measured at an unlisted temperature: a = 5.316 Å, b = 7.309 Å, c = 7.579 Å, α = 102.68°, β = 92.13° and γ = 94.08° (Zhurnal Neorganicheskoi Khimii 36, 847, 1991; COD 1535769). The relaxed volume is 0.2% larger. In the measured cell, the relaxed fractional coordinates put every atom within 0.11 Å of its measured place."], "notes_on_the_results": {"notes": ["Relaxed BaZnP₂O₇: space group P-1, 22 atoms in the primitive cell, 13.03 Å³ per atom, 4.36 g/cm³", "Neighbours: Ba has 10 O at 2.66 to 3.11 Å [1 more O at 3.55 Å]. Zn has 5 O (4 at 1.96 to 2.02 and 1 at 2.27 Å) [distorted ZnO₅ square pyramid]. P1 and P2 have 4 O at 1.50 to 1.62 Å. O1 has 1 P at 1.54 Å, 1 Zn at 2.00 Å (P–O–Zn 128°) and 2 Ba at 2.86 and 2.95 Å. O2 has 1 P at 1.56 Å, 2 Zn at 2.00 and 2.27 Å and 1 Ba at 2.89 Å. O3 has 1 P at 1.50 Å and 2 Ba at 2.66 and 3.11 Å. O4 has 2 P at 1.62 Å (124° apart). O5 has 1 P at 1.52 Å and 3 Ba (1 at 2.77, 1 at 2.78 and 1 at 2.92 Å). O6 and O7 have 1 P at 1.53 to 1.54 Å, 1 Zn at 1.96 to 2.02 Å (P–O–Zn 126 to 128°) and 1 Ba at 2.78 to 2.90 Å. The shortest Zn–Zn distance is 3.26 Å, Ba–P 3.39 Å, Ba–Zn 3.79 Å and Ba–Ba 3.98 Å.", "Formation energy: −2.470 eV per atom, from bcc Ba (space group Im-3m), hcp Zn (space group P6_3/mmc), black P (space group Cmce; measured enthalpies usually start from red P or else from white P, which lies higher) and O₂ molecules.", "Magnetism: no moments survive from a start with parallel spins.", "Band gap (PBEsol): 4.55 eV, direct, at Γ."]}, "run_times": {"this_calculation": ["The learned potential PET-MAD, first guess at the structure, which DFT may not use (22 atoms): 26 s on 4 vCPUs (Intel Xeon).", "PBEsol single point (22 atoms, 36 k-points, spin-polarised): 28 s on 4 vCPUs (AMD EPYC).", "PBEsol single point (22 atoms, 140 k-points): 8 s on 16 vCPUs (AMD EPYC).", "PBEsol relaxation (22 atoms, 36 k-points, 8 steps): 13 s on 16 vCPUs (Intel Xeon).", "PBEsol single point with band energies (22 atoms, 36 k-points, bands at 100 k-points): 14 s on 16 vCPUs (AMD EPYC).", "PBEsol single point with band energies (22 atoms, 36 k-points, bands at 7 k-points): 8 s on 4 vCPUs (AMD EPYC).", "Together these used 13 vCPU-minutes."]}}